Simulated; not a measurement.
{"formula": "YbTe", "space_group": "Fm-3m", "property": "the elastic constants, and the bulk, shear and Young's moduli", "method": {"name": "small strains, starting from the crystal as relaxed in r²SCAN+D4", "program": "our DFT code", "run_in": "r²SCAN+D4", "as_run": ["Our DFT code strained the relaxed crystal, in r²SCAN+D4."], "in_general": "The cell is strained slightly along each independent direction, its atoms are relaxed, and the elastic constants are read from the stresses, in the ground state's own method and magnetic order. The moduli are Hill's means for a dense polycrystal at 0 K. They say how a perfect crystal gives at first, and nothing of when it yields or breaks. Our DFT code, VASP or ABINIT gives the forces and stresses, and our own scripts fit the constants to them. Outside our DFT code they also relax the atoms, and they correct VASP's stress for its cutoff."}, "notes": ["Our DFT code strained the relaxed crystal, in r²SCAN+D4."], "structure": {"cell": {"a": 6.246}, "sites": [["Yb", "4a", 0, 0, 0], ["Te", "4b", 0.5, 0.5, 0.5]], "relaxed_in": "r²SCAN+D4", "starting_structure": "a measured one from the Crystallography Open Database"}, "values": {"bulk_modulus_in_GPa": 43, "shear_modulus_in_GPa": 32, "Young's_modulus_in_GPa": 77}, "notes_on_the_results": {"notes": ["Elastic constants in GPa (atoms relaxed under strains of about 2%): C₁₁ = 116, C₁₂ = 7.1, C₄₄ = 22.3.", "A polycrystal, by Hill's mean: bulk modulus 43.4 GPa, shear modulus 32.2 GPa, Young's modulus 77.4 GPa, Poisson's ratio 0.20.", "A scan of these strained cells with the program dftd4 found no sharp step in D4."]}, "run_times": {"this_calculation": ["Our DFT code, r²SCAN+D4 relaxation in a fixed cell for the elastic constants, 2 runs (2 atoms, 19×19×19 k-mesh, 1 step): 17 to 26 s each on 16 vCPUs (Intel Xeon).", "Our DFT code, r²SCAN+D4 relaxation in a fixed cell for the elastic constants (2 atoms, 19×19×19 k-mesh, 1 step): 13 s on 4 vCPUs (AMD EPYC).", "dftd4, D4 dispersion coefficients under strain (2 atoms): 1 s on 4 vCPUs (Intel Xeon).", "Together these used 12 vCPU-minutes."]}}